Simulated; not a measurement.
{"formula": "Ba2In2O5", "space_group": "Ima2", "property": "point defect", "of": {"defect": "interstitial In"}, "method": {"name": "r²SCAN supercell at one k-point, searched from several starting structures in PBEsol, relaxed in VASP, given its energies by single points in our DFT code, corrected for its size, and set against HSE06's band edges", "program": "VASP 6.6.1 for the supercells' structures, with our DFT code for their energies, our DFT code for the band edges and the permittivity, and pydefect 0.10.1 for the correction", "known_error": "This sort of defect wasn't checked systematically, but donors' levels deeper than 0.1 eV were 0.4 eV from measured ones on average, and anion vacancies' 0.6 eV; formation energies were 0.5 eV off for Schottky and Frenkel pairs, nearly all in halides, and a like calculation of neutral oxygen vacancies was 0.8 eV off. All those tests but the oxygen vacancies' had VASP's energies for the supercells, and not our DFT code's. The cells weren't relaxed again in our DFT code, which would usually change the energies only slightly."}, "notes": ["Charges from +3 to +1 were calculated, in a supercell of 90 atoms whose images lie 12.6 Å apart. There, at one mean-value k-point, away from Γ, VASP relaxed eight defect structures with PBEsol, and then, with r²SCAN, the best at each charge that the defect held. A relaxation stops, often at its first step in the second functional, once it is predicted to gain under 4 meV more in the first or 8 meV in the second, and that gain is counted. One that runs out of steps may have up to 50 meV left. The size correction (after Kumagai and Oba) uses a static permittivity of 13.0 to 16.7 by axis.", "Only its likeliest places were calculated, so a lower one may have been missed. Only the nearest neighbours are listed, so longer bonds may be left out.", "The remaining notes are on the crystal's structure and ground state.", "The gap of an oxide of Zn, Cd, In or tetravalent Sn in r²SCAN is often half the real one."], "caution": "Some of these results are doubtful; see the notes after them.", "values": {"host_band_gap_eV": 2.19, "stable_charges": [3, 1], "further_charges_may_be_stable": true, "transition_levels": [{"charges": "+3/+1", "above_valence_band_eV": 1.71, "below_conduction_band_eV": 0.48}], "formation_energy_with_fermi_level_at_valence_band_top_eV": {"+3": -2.74, "+1": 0.67}, "formation_energy_with_fermi_level_in_mid_gap_eV": 0.53, "growth_for_these_energies": {"favours_the_defect": "most", "chemical_potentials_from_elements_at_0_K_eV": {"In": 0.0}, "in_equilibrium_with": ["elemental In"]}, "opposite_growth": {"chemical_potentials_from_elements_at_0_K_eV": {"In": -3.11}, "in_equilibrium_with": ["O₂ gas at 1000 K and 1 bar", "solid Ba₃In₂O₆ from the Materials Project"], "adds_to_formation_energy_eV": 3.11}}, "structure": {"cell": {"a": 16.709, "b": 6.135, "c": 5.983}, "sites": [["Ba", "8c", 0.1089, 0.0153, 0], ["In", "4a", 0, 0, 0.4952], ["In", "4b", 0.25, 0.5633, 0.0263], ["O", "4b", 0.25, 0.6332, 0.3687], ["O", "8c", 0.0081, 0.7459, 0.2488], ["O", "8c", 0.1371, 0.0537, 0.4742]], "relaxed_in": "r²SCAN", "starting_structure": "a calculated one from the Materials Project"}, "ground_state": {"method": "r²SCAN", "program": "our DFT code", "energy_above_hull_meV_per_atom": 1, "magnetic_order": "none"}, "notes_on_the_results": {"notes": ["Aligned by the mean electrostatic potential, HSE06's valence-band top lies 0.57 eV below r²SCAN's, and its conduction-band bottom 0.23 eV above r²SCAN's, whose gap is 1.38 eV with the supercell's settings. Unless it is said below, a deep level stays put while those edges move, so its depth changes by that edge's shift.", "The formation energies and levels are from single points in our DFT code with r²SCAN, at the same k-point, on the structures that VASP relaxed: the perfect cell's and the defect's at charges of +3 and +1, and also as the trapped electron distorts it. The elements' energies are our DFT code's too, as the chemical potentials are. The structures, the spins, the orbitals that decide which states count, the band masses and the relaxation that follows a capture are VASP's. So are r²SCAN's own gap and band edges above.", "The level (+3/+1) takes more than one electron at once (negative U), and there the charge +2 lies 0.26 eV higher with its electron self-trapped (and its self-interaction taken out).", "At a charge of +3, it has 5 O at 2.16 to 2.23 Å. At a charge of +1, it has 3 O at 2.34 to 2.56 Å and 2 In at 2.77 to 2.81 Å.", "These energies put the crystal 1 meV per atom above its competing phases of other formulas, which is within the functional's error, so it is taken as level with them, which narrows the chemical potentials' range or fixes them.", "The following capture's numbers are only for information, and aren't settled, since one of its two states is never stable. At a charge of +2 the defect can capture a hole from the valence-band top, which frees 1.97 eV. The atoms then move, by 4.4 amu^½ Å in mass-weighted distance, and give 1.39 eV to phonons, so the emission peaks at 0.58 eV. Of that relaxation, 0.44 eV is the correction for the cell's size, mostly for the ions' polarisation beyond it. The motion and its forces are only those within the cell. By the forces that set off that motion, the phonons' mean energy is 38 meV, and so the Huang–Rhys factor is 37. That makes the band 0.54 eV wide at half its height in the cold, and 0.68 eV at 300 K. The two states' parabolas cross 0.06 eV up, which is the classical barrier to capture without light. Any error in HSE06's gap passes into these energies. This capture is at the level (+3/+2), 1.97 eV above the valence-band top and 0.22 eV below the conduction-band bottom. That isn't among the levels above, since the state at a charge of +2 misses being stable by 0.26 eV where it comes nearest. In that state the electron traps itself. 30% of its orbital is on one In, with 36% in all on four O nearby. The In's 5 bonds to O, of 2.16 to 2.23 Å, lengthen by between 0.06 and 0.31 Å.", "No run was made at a negative charge, since the search stops where PBEsol shows no level of the defect's own for more electrons, so such a state isn't ruled out.", "No charge more negative than +1 was calculated. The defect may rearrange again to take more carriers, so which of those are stable isn't known.", "These numbers aren't settled, and are only for information. With the Fermi level at the valence-band top, the formation energy came out at 2.83 eV at a charge of 0. Counted from the valence-band top, the runs put the level (+1/0) at 2.17 eV.", "With the Fermi level at the valence-band top, the formation energy is −0.78 eV at a charge of +2. By these runs that charge is never stable.", "O₂ is taken as no richer than at 1000 K and 1 bar, and all else is at 0 K. With the Fermi level less than 0.91 eV above the valence-band top its energy is below zero, so it would form until it had pushed the Fermi level back.", "The remaining notes are on the crystal's structure and ground state.", "Learned potentials relaxed some other structures of this formula and put them higher, and DFT didn't calculate them, so one may still be lower."]}, "run_times": {"this_property": ["Our DFT code, r²SCAN single point, 5 runs: from 19 s (18 atoms, 32 k-points) to 66 s (90 atoms, 1 k-point) on 4 vCPUs (Intel Xeon), summing to 3.8 min.", "Our DFT code, HSE06 single point (18 atoms, 64 k-points): 1.8 min on 16 vCPUs (AMD EPYC).", "Our DFT code, r²SCAN single point with band energies, 2 runs (18 atoms, 64 k-points): 16 s (bands at 15 k-points) and 21 s (bands at 4 k-points) on 4 vCPUs.", "Our DFT code, r²SCAN DFPT Γ-point phonons, permittivity and Born charges with their ground state (18 atoms, 72 k-points, further k-points of its own for the field's response): 2.1 min on 16 vCPUs (Intel Xeon).", "pydefect, finite-size charge corrections, 14 runs: 2 to 5 s each on 4 vCPUs (AMD EPYC), summing to 34 s.", "Its runs, timed or not, include those on the perfect crystal, and any on an element, but not those behind its hull of competing phases."]}}